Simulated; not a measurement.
{"material": "monolayer WSe₂ on Pd(110)", "family": "contacts to monolayer semiconductors", "design": {"channel": "WSe2", "contact": "Pd", "face": "(110)"}, "system": "monolayer WSe₂ on Pd(110)", "channel": "WSe₂", "contact": "Pd", "contact_structure": "fcc", "contact_face": "(110)", "method": "One unstrained sheet on a slab of the contact, relaxed in r²SCAN+rVV10 by our DFT code, with 0.1 eV of Gaussian smearing, from a structure that the learned potential PET-MAD had chosen and relaxed. The Fermi level and the electrostatic potential are from r²SCAN+rVV10 single points in our DFT code. The work of separation is from r²SCAN+rVV10 single points on the whole and its two parts, in our DFT code. The free sheet's HSE06 band edges, from our DFT code, with corrections for spin–orbit coupling and the k-mesh from r²SCAN+rVV10 in VASP 6.6.1 (our patched build), are placed by the electrostatic potential at the sheet's innermost atoms. The values are the cells' weighted mean. The sheet can shift the work function even of this contact's underside, so that is taken from a single point on each bare slab, with the contact's atoms left in place, in r²SCAN+rVV10 in our DFT code. The change in the vacuum level is counted from that bare underside too, so it includes any change that the sheet makes by moving the contact's top atoms.", "check_against_measurements": {"summary": "Against published spectra of 18 monolayers on clean conductors (such as those of Bruix et al.), hole barriers were 0.20 eV off (root mean square, and 0.64 at worst), and the change from one channel to another 0.13 eV off, while three monolayer transistors' electron barriers (Xing et al. and Liu et al.) were 0.16 to 0.63 eV under the calculated ones. The change from one contact to another is much less sure: in those spectra it was 0.23 eV off, no better than predicting no change (0.20), and in devices, mostly of thicker flakes that were calculated as one sheet, it was 0.34 eV off against 0.42, a gain that rests on one laboratory's series, with only 5 of 14 large calculated changes measured at half their size or more. One more measured contact gave no result, as its relaxation didn't settle. A later comparison, with one spectrum each of MoSSe, WSSe, PtTe₂, phosphorene, arsenene and PbI₂ (such as that of Sakano et al.), was worse: their hole barriers were 0.38 eV off (0.73 for phosphorene), and a change of channel 0.41 eV, against 0.73 for predicting none. Beyond those, only the dichalcogenides of Mo and W, PtSe₂, InSe and GaSe were compared. The other properties, the metallic compounds and most of the other contacts weren't.", "properties": {"electron barrier": {"bar": "missed, with an error of 0.23 eV in a change of contact in spectra, against 0.20 for predicting no change, though it met the bar in devices and, over all the spectra, for a change of channel", "least_change_taken_as_resolved": "0.45 eV"}, "hole barrier": {"bar": "missed, with an error of 0.23 eV in a change of contact in spectra, against 0.20 for predicting no change, though it met the bar in devices and, over all the spectra, for a change of channel", "least_change_taken_as_resolved": "0.45 eV"}}, "failed": {"a barrier's change between two contacts, against spectra": "an error in a change of 0.23 eV, against a bar of 0.40 and 0.20 for predicting no change, though it beat that against devices"}}, "limits": "This is an ideal, clean and static contact to an undoped sheet, unlike a metal that is evaporated straight onto one. The free sheet's edges are moved rigidly, which leaves out the contact's screening of the gap and the mixing of their states. Barriers read from transistors can be far lower. Only pure Fe, Co and Ni have spin, and no charge density wave is looked for, though a contact's free top layer can relax into one. A thin slab's work function and the change in its vacuum level swing with its thickness, and the sheet can settle differently on each slab. Here the two slabs' changes are 0.25 eV apart (5.2% of the work function).", "caution": "Some of these results are doubtful; see the notes after them.", "definitions": "The electron barrier is the sheet's conduction edge less the Fermi level, and the hole barrier the Fermi level less its valence edge. The spacing is between the two facing planes of atoms. The work of separation parts the two without letting either relax.", "free_sheet": {"structure": "2H", "lattice_A": [3.299, 3.299], "ionisation_energy_eV": 5.229, "electron_affinity_eV": 3.48}, "values": {"electron_barrier_eV": 1.062, "hole_barrier_eV": 0.687, "work_function_of_slab_underside_eV": 4.825, "vacuum_level_change_on_adding_sheet_eV": -0.312, "rigid_work_of_separation_J_per_m2": 1.399, "spacing_between_outer_planes_A": 2.299}, "cells": [{"contact_thickness": "6 planes", "contact_strains": [0.0388, -0.0105], "area_A2": 65.97, "weight": 0.5, "values": {"electron_barrier_eV": 1.076, "hole_barrier_eV": 0.673, "work_function_of_slab_underside_eV": 4.711, "vacuum_level_change_on_adding_sheet_eV": -0.186, "rigid_work_of_separation_J_per_m2": 1.432, "spacing_between_outer_planes_A": 2.301}, "largest_force_eV_per_A": 0.032, "structure_from_learned_potential": {"cell_A": [[0.0, 5.714, 0.0], [-11.546, -2.857, 0.0], [0.0, 0.0, 26.398]], "symbols": ["W", "Se", "Se", "W", "Se", "Se", "W", "Se", "Se", "W", "Se", "Se", "W", "Se", "Se", "W", "Se", "Se", "W", "Se", "Se", "Pd", "Pd", "Pd", "Pd", "Pd", "Pd", "Pd", "Pd", "Pd", "Pd", "Pd", "Pd", "Pd", "Pd", "Pd", "Pd", "Pd", "Pd", "Pd", "Pd", "Pd", "Pd", "Pd", "Pd", "Pd", "Pd", "Pd", "Pd", "Pd", "Pd", "Pd", "Pd", "Pd", "Pd", "Pd", "Pd"], "positions_A": [[-9.92, 3.866, 17.716], [-9.921, 5.761, 19.398], [-9.941, 5.749, 16.026], [-6.618, 3.862, 17.712], [-6.626, 5.764, 19.387], [-6.648, 5.756, 16.044], [-8.282, 6.713, 17.722], [-8.268, 8.623, 19.387], [-8.267, 8.613, 16.067], [-3.318, 3.855, 17.723], [-3.331, 5.766, 19.388], [-3.331, 5.756, 16.07], [-4.982, 6.718, 17.713], [-4.973, 8.621, 19.388], [-4.95, 8.612, 16.042], [-0.028, 3.848, 17.73], [-0.026, 5.764, 19.391], [-0.027, 5.754, 16.085], [-1.68, 6.723, 17.717], [-1.677, 8.618, 19.398], [-1.659, 8.604, 16.026], [-0.001, 0.006, 13.695], [-3.81, 0.001, 13.706], [-7.644, 0.001, 13.757], [-0.003, 2.865, 13.836], [-3.899, 2.858, 13.767], [-7.737, 2.858, 13.709], [-9.628, 1.407, 12.41], [-1.919, 4.263, 12.409], [-5.771, 4.283, 12.399], [-9.626, -1.403, 12.413], [-1.921, 1.455, 12.413], [-5.774, 1.43, 12.398], [-7.697, 0.0, 11.054], [0.0, 2.857, 11.054], [-3.849, 2.857, 11.054], [-7.697, 2.857, 11.054], [0.0, 0.0, 11.054], [-3.849, 0.0, 11.054], [-5.773, -1.428, 9.666], [-9.621, -1.428, 9.666], [-1.924, 1.428, 9.666], [-5.773, 1.428, 9.666], [-9.621, 1.428, 9.666], [-1.924, 4.285, 9.666], [-3.849, 2.857, 8.251], [-7.697, 2.857, 8.251], [0.0, 0.0, 8.251], [-3.849, 0.0, 8.251], [-7.697, 0.0, 8.251], [0.0, 2.857, 8.251], [-1.924, 1.428, 7.0], [-5.773, 1.428, 7.0], [-9.621, 1.428, 7.0], [-1.924, 4.285, 7.0], [-5.773, -1.428, 7.0], [-9.621, -1.428, 7.0]]}, "structure_after_dft": {"cell_A": [[0.0, 5.714, 0.0], [-11.546, -2.857, 0.0], [0.0, 0.0, 26.398]], "symbols": ["W", "Se", "Se", "W", "Se", "Se", "W", "Se", "Se", "W", "Se", "Se", "W", "Se", "Se", "W", "Se", "Se", "W", "Se", "Se", "Pd", "Pd", "Pd", "Pd", "Pd", "Pd", "Pd", "Pd", "Pd", "Pd", "Pd", "Pd", "Pd", "Pd", "Pd", "Pd", "Pd", "Pd", "Pd", "Pd", "Pd", "Pd", "Pd", "Pd", "Pd", "Pd", "Pd", "Pd", "Pd", "Pd", "Pd", "Pd", "Pd", "Pd", "Pd", "Pd"], "positions_A": [[-9.916, 3.886, 17.701], [-9.927, 5.768, 19.381], [-9.941, 5.758, 15.994], [-6.611, 3.868, 17.702], [-6.632, 5.77, 19.366], [-6.651, 5.761, 16.023], [-8.289, 6.709, 17.706], [-8.268, 8.628, 19.358], [-8.26, 8.62, 16.051], [-3.312, 3.85, 17.707], [-3.332, 5.772, 19.356], [-3.339, 5.763, 16.054], [-4.989, 6.728, 17.701], [-4.968, 8.626, 19.368], [-4.949, 8.618, 16.02], [-0.028, 3.841, 17.708], [-0.027, 5.772, 19.351], [-0.027, 5.764, 16.068], [-1.683, 6.744, 17.7], [-1.673, 8.625, 19.382], [-1.662, 8.615, 15.993], [-0.003, -0.007, 13.675], [-3.812, -0.007, 13.689], [-7.66, -0.005, 13.747], [0.002, 2.856, 13.812], [-3.884, 2.853, 13.755], [-7.739, 2.851, 13.692], [-9.63, 1.403, 12.42], [-1.918, 4.258, 12.42], [-5.77, 4.285, 12.418], [-9.628, -1.402, 12.425], [-1.92, 1.456, 12.426], [-5.775, 1.431, 12.418], [-7.697, 0.0, 11.042], [0.0, 2.857, 11.042], [-3.849, 2.857, 11.042], [-7.697, 2.857, 11.042], [0.0, 0.0, 11.042], [-3.849, 0.0, 11.042], [-5.773, -1.428, 9.691], [-9.621, -1.428, 9.691], [-1.924, 1.428, 9.691], [-5.773, 1.428, 9.691], [-9.621, 1.428, 9.691], [-1.924, 4.285, 9.691], [-3.849, 2.857, 8.27], [-7.697, 2.857, 8.27], [0.0, 0.0, 8.27], [-3.849, 0.0, 8.27], [-7.697, 0.0, 8.27], [0.0, 2.857, 8.27], [-1.924, 1.428, 7.04], [-5.773, 1.428, 7.04], [-9.621, 1.428, 7.04], [-1.924, 4.285, 7.04], [-5.773, -1.428, 7.04], [-9.621, -1.428, 7.04]]}}, {"contact_thickness": "7 planes", "contact_strains": [0.0388, -0.0105], "area_A2": 65.97, "weight": 0.5, "values": {"electron_barrier_eV": 1.049, "hole_barrier_eV": 0.701, "work_function_of_slab_underside_eV": 4.939, "vacuum_level_change_on_adding_sheet_eV": -0.438, "rigid_work_of_separation_J_per_m2": 1.366, "spacing_between_outer_planes_A": 2.298}, "largest_force_eV_per_A": 0.035, "structure_from_learned_potential": {"cell_A": [[0.0, 5.714, 0.0], [-11.546, -2.857, 0.0], [0.0, 0.0, 27.777]], "symbols": ["W", "Se", "Se", "W", "Se", "Se", "W", "Se", "Se", "W", "Se", "Se", "W", "Se", "Se", "W", "Se", "Se", "W", "Se", "Se", "Pd", "Pd", "Pd", "Pd", "Pd", "Pd", "Pd", "Pd", "Pd", "Pd", "Pd", "Pd", "Pd", "Pd", "Pd", "Pd", "Pd", "Pd", "Pd", "Pd", "Pd", "Pd", "Pd", "Pd", "Pd", "Pd", "Pd", "Pd", "Pd", "Pd", "Pd", "Pd", "Pd", "Pd", "Pd", "Pd", "Pd", "Pd", "Pd", "Pd", "Pd", "Pd"], "positions_A": [[-9.922, 3.868, 19.095], [-9.922, 5.764, 20.776], [-9.942, 5.752, 17.406], [-6.62, 3.864, 19.091], [-6.627, 5.767, 20.766], [-6.648, 5.759, 17.422], [-8.283, 6.716, 19.101], [-8.269, 8.626, 20.766], [-8.269, 8.616, 17.446], [-3.32, 3.858, 19.101], [-3.333, 5.769, 20.767], [-3.332, 5.759, 17.449], [-4.983, 6.721, 19.091], [-4.975, 8.624, 20.767], [-4.952, 8.615, 17.421], [-0.029, 3.851, 19.11], [-0.027, 5.768, 20.77], [-0.029, 5.757, 17.464], [-1.681, 6.725, 19.096], [-1.679, 8.62, 20.777], [-1.661, 8.607, 17.405], [-0.0, 0.004, 15.07], [-3.814, -0.001, 15.081], [-7.653, -0.001, 15.131], [-0.002, 2.863, 15.207], [-3.889, 2.856, 15.142], [-7.732, 2.856, 15.085], [-9.627, 1.405, 13.794], [-1.919, 4.262, 13.794], [-5.77, 4.281, 13.785], [-9.625, -1.405, 13.798], [-1.921, 1.453, 13.798], [-5.773, 1.428, 13.785], [-7.697, 0.0, 12.419], [0.0, 2.857, 12.419], [-3.849, 2.857, 12.419], [-7.697, 2.857, 12.419], [0.0, 0.0, 12.419], [-3.849, 0.0, 12.419], [-5.773, -1.428, 11.044], [-9.621, -1.428, 11.044], [-1.924, 1.428, 11.044], [-5.773, 1.428, 11.044], [-9.621, 1.428, 11.044], [-1.924, 4.285, 11.044], [-3.849, 2.857, 9.676], [-7.697, 2.857, 9.676], [0.0, 0.0, 9.676], [-3.849, 0.0, 9.676], [-7.697, 0.0, 9.676], [0.0, 2.857, 9.676], [-1.924, 1.428, 8.256], [-5.773, 1.428, 8.256], [-9.621, 1.428, 8.256], [-1.924, 4.285, 8.256], [-5.773, -1.428, 8.256], [-9.621, -1.428, 8.256], [0.0, 0.0, 7.0], [-3.849, 0.0, 7.0], [-7.697, 0.0, 7.0], [0.0, 2.857, 7.0], [-3.849, 2.857, 7.0], [-7.697, 2.857, 7.0]]}, "structure_after_dft": {"cell_A": [[0.0, 5.714, 0.0], [-11.546, -2.857, 0.0], [0.0, 0.0, 27.777]], "symbols": ["W", "Se", "Se", "W", "Se", "Se", "W", "Se", "Se", "W", "Se", "Se", "W", "Se", "Se", "W", "Se", "Se", "W", "Se", "Se", "Pd", "Pd", "Pd", "Pd", "Pd", "Pd", "Pd", "Pd", "Pd", "Pd", "Pd", "Pd", "Pd", "Pd", "Pd", "Pd", "Pd", "Pd", "Pd", "Pd", "Pd", "Pd", "Pd", "Pd", "Pd", "Pd", "Pd", "Pd", "Pd", "Pd", "Pd", "Pd", "Pd", "Pd", "Pd", "Pd", "Pd", "Pd", "Pd", "Pd", "Pd", "Pd"], "positions_A": [[-9.918, 3.886, 19.068], [-9.929, 5.768, 20.748], [-9.942, 5.76, 17.363], [-6.612, 3.87, 19.07], [-6.634, 5.771, 20.736], [-6.653, 5.764, 17.392], [-8.289, 6.711, 19.075], [-8.27, 8.63, 20.727], [-8.26, 8.622, 17.42], [-3.314, 3.852, 19.075], [-3.333, 5.773, 20.725], [-3.342, 5.765, 17.423], [-4.99, 6.729, 19.07], [-4.97, 8.628, 20.737], [-4.95, 8.62, 17.388], [-0.029, 3.843, 19.076], [-0.029, 5.773, 20.72], [-0.028, 5.766, 17.435], [-1.684, 6.744, 19.067], [-1.675, 8.625, 20.748], [-1.664, 8.616, 17.361], [-0.004, -0.005, 15.044], [-3.811, -0.007, 15.058], [-7.664, -0.006, 15.119], [0.001, 2.856, 15.189], [-3.879, 2.853, 15.128], [-7.739, 2.852, 15.062], [-9.631, 1.404, 13.792], [-1.918, 4.26, 13.791], [-5.769, 4.285, 13.79], [-9.628, -1.403, 13.796], [-1.92, 1.455, 13.797], [-5.776, 1.431, 13.792], [-7.697, 0.0, 12.416], [0.0, 2.857, 12.416], [-3.849, 2.857, 12.416], [-7.697, 2.857, 12.416], [0.0, 0.0, 12.416], [-3.849, 0.0, 12.416], [-5.773, -1.428, 11.053], [-9.621, -1.428, 11.053], [-1.924, 1.428, 11.053], [-5.773, 1.428, 11.053], [-9.621, 1.428, 11.053], [-1.924, 4.285, 11.053], [-3.849, 2.857, 9.7], [-7.697, 2.857, 9.7], [0.0, 0.0, 9.7], [-3.849, 0.0, 9.7], [-7.697, 0.0, 9.7], [0.0, 2.857, 9.7], [-1.924, 1.428, 8.281], [-5.773, 1.428, 8.281], [-9.621, 1.428, 8.281], [-1.924, 4.285, 8.281], [-5.773, -1.428, 8.281], [-9.621, -1.428, 8.281], [0.0, 0.0, 7.055], [-3.849, 0.0, 7.055], [-7.697, 0.0, 7.055], [0.0, 2.857, 7.055], [-3.849, 2.857, 7.055], [-7.697, 2.857, 7.055]]}}], "notes_on_the_results": {"notes": ["the sheet is chemically bound, by over 1 J/m², so mixed states may lie in its gap, and the barriers only say where the free sheet's edges would lie"]}, "run_times": ["starting structure from the learned potential PET-MAD, 2 runs (57 to 63 atoms): 41 to 62 s each on 16 vCPUs (AMD EPYC).", "r²SCAN+rVV10 relaxation in our DFT code, 2 runs (57 to 63 atoms): 293 to 365 s each on 16 vCPUs (AMD EPYC).", "r²SCAN+rVV10 single point in our DFT code, 2 runs (57 to 63 atoms): 211 to 237 s each on 16 vCPUs (AMD EPYC).", "r²SCAN+rVV10 single points on the whole and its two parts in our DFT code (57 atoms): 292 s on 16 vCPUs (AMD EPYC).", "r²SCAN+rVV10 single points on the whole and its two parts in our DFT code (63 atoms): 118 s on 16 vCPUs (AMD EPYC).", "single point in r²SCAN+rVV10, in our DFT code, 2 runs (36 to 42 atoms): 73 to 90 s each on 8 vCPUs (AMD EPYC)."]}